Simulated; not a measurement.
{"formula": "K2PbNpCl8", "space_group": "P2/m", "property": "electric field gradients and quadrupole couplings", "method": {"name": "r²SCAN+U (U = 1 eV on Np)", "program": "dft", "known_error": "In our tests on 74 crystals, none a known magnet or with a U, 83 quadrupole couplings lay typically 10% from the measured ones, but small ones can be far off, and in four salts with nearly degenerate d orbitals Fe's Mössbauer splittings were mostly 1.6 to 3 times too large."}, "notes": ["The gradients are for atoms at rest. Vzz is the tensor's principal value of largest size. A coupling is the size of eQVzz/h, for the isotope's tabulated quadrupole moment Q (Stone, IAEA, INDC(NDS)-0833, 2021). A site's number counts its element's sites in the structure's order.", "Spin–orbit coupling is left out, which can move the gradients at and beside Pb and Np. In our tests it moved some heavy elements' by next to nothing, and Bi's in Bi₂Se₃ by over half.", "We haven't compared a gradient at Pb with measurement, so the known error doesn't cover it.", "The gradients are those of the magnetic state, whose order, uneven filling of the orbitals or slight distortion can give a site a gradient or an asymmetry that the structure's symmetry forbids. Where it makes a site's atoms differ, the largest is given. An NQR line leaves out the hyperfine field of that order, which would split it.", "The remaining notes are on the crystal's structure and ground state.", "The ground state's moments on neptunium are the spins alone, without the orbital moments that spin–orbit coupling brings. The real moments on neptunium, and their order, may be quite different, or they may vanish.", "r²SCAN+U can choose the wrong magnetic order, or give one to a crystal that really has none."], "caution": "The crystal's structure or ground state is in some doubt; see the notes after the results.", "structure": {"cell": {"a": 6.59, "b": 8.784, "c": 7.106, "beta": 91.76}, "sites": [["K", "2i", 0, 0.2481, 0], ["Pb", "1g", 0.5, 0, 0.5], ["Np", "1h", 0.5, 0.5, 0.5], ["Cl", "2m", 0.2474, 0, 0.1827], ["Cl", "2n", 0.276, 0.5, 0.1927], ["Cl", "4o", 0.277, 0.2789, 0.6364]], "relaxed_in": "r²SCAN+U (U = 1 eV on Np)", "starting_structure": "a calculated one from the Alexandria database"}, "values": {"sites": {"K": {"Vzz_1e21_V_per_m2": 1.38, "asymmetry": 0.5, "isotope": "39K", "quadrupole_coupling_size_MHz": 2.01, "highest_NQR_line_MHz": 1.04}, "Pb": {"Vzz_1e21_V_per_m2": -40.8, "asymmetry": 0.29}, "Np": {"Vzz_1e21_V_per_m2": null}, "Cl1": {"Vzz_1e21_V_per_m2": 5.65, "asymmetry": 0.06, "Vzz_axis": "towards a neighbouring Pb", "isotope": "35Cl", "quadrupole_coupling_size_MHz": 11.2, "highest_NQR_line_MHz": 5.59}, "Cl2": {"Vzz_1e21_V_per_m2": 6.26, "asymmetry": 0.1, "Vzz_axis": "towards a neighbouring Np", "isotope": "35Cl", "quadrupole_coupling_size_MHz": 12.4, "highest_NQR_line_MHz": 6.19}, "Cl3": {"Vzz_1e21_V_per_m2": -6.13, "asymmetry": 0.61, "Vzz_axis": "at 88° to its shortest bond (to Np)", "isotope": "35Cl", "quadrupole_coupling_size_MHz": 12.1, "highest_NQR_line_MHz": 6.42}}}, "ground_state": {"method": "r²SCAN+U", "program": "dft", "energy_above_hull_meV_per_atom": 64, "magnetic_order": "ferromagnetic", "kind_of_order_is_decided_in_this_method": false}, "notes_on_the_results": {"notes": ["In 10²¹ V/m², Vzz comes out as +14.5 (asymmetry 0.02) at Np. That isn't given as a value, since the f shell may be partly filled, and this calculation can't be relied on for which of its orbitals are filled.", "By Löwdin's projections, Cl1's p orbital along the axis of Vzz holds 1.79 electrons, and the two across it 1.94 each on average; Cl2's p orbital along the axis of Vzz holds 1.73 electrons, and the two across it 1.87 each on average; Cl3's p orbital along the axis of Vzz holds 1.88 electrons, and the two across it 1.77 each on average. These counts move charge from anions to cations, so they compare only between sites with like neighbours, and to about 0.03 electron. In our tests an imbalance of under 0.2 electron followed the gradient poorly.", "The remaining notes are on the crystal's structure and ground state.", "The magnetic order is undecided, since the lowest states are too close to rank with confidence.", "The electrons with a U may settle in several states, and this is the lowest that a search found in this cell."]}, "run_times": {"this_property": ["r²SCAN+U single point with electric field gradients (12 atoms, 96 k-points, spin-polarised): 15 s on 16 vCPUs (AMD EPYC).", "r²SCAN+U single point (12 atoms, 96 k-points, spin-polarised): 42 s on 16 vCPUs (Intel Xeon).", "Together these used 15 vCPU-minutes."]}}